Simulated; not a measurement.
{"formula": "Rb4Pr3BiS8", "space_group": "R-3m", "property": "refractive index and optical absorption", "method": {"name": "r²SCAN+rVV10 by independent particles, moved to HSE06's gap, without excitons, local fields, phonons or spin–orbit coupling", "program": "Our DFT code (and our DFT code for the ground state's spin–orbit coupling)", "known_error": "We have no test with 4f electrons held in the core, and in our tests on 54 other crystals with direct gaps over 1.2 eV, it missed the refractive index measured below the gap by 3% on average."}, "notes": ["If p, d or f levels of Bi form a band edge, spin–orbit coupling mixes them, which can brighten a weak or forbidden transition, though not one that parity forbids, and can shrink the spread between polarisations. The 4f electrons of Pr are held in the core, so every transition from or to them is missing, and the real crystal can absorb light below these onsets.", "The onsets share the error of HSE06's gap. In our tests on six semiconductors with 4f electrons in the core, HSE06's gap was narrower than the measured one, mostly an edge of absorption, by 0.35 eV on average and by up to 0.6.", "The remaining notes are on the crystal's structure and ground state.", "Pr is calculated as trivalent, with its 4f electrons held in the core, so their moment and levels are left out. Its PAW file is pslibrary's, regenerated with an added f projector that was set by agreement with VASP.", "The gap in r²SCAN+rVV10 is usually too narrow, but the 4f levels that are left out, above all Pr's and Tb's, can really lie inside a wide gap, and make the real one narrower still.", "With spin–orbit coupling a gap in r²SCAN+rVV10 is usually too narrow, so it needn't be nearer the real one than the gap without."], "values": {"refractive_index_at_long_wavelengths": 2.27, "electronic_permittivity": 5.15, "refractive_index_at_589_nm": 2.4, "refractive_index_at_589_nm_by_polarisation": {"across c": 2.46, "along c": 2.28}, "birefringence_at_long_wavelengths": 0.142, "birefringence_at_589_nm": 0.186, "abbe_number": 13, "onset_of_direct_absorption_at_1_per_μm_eV": 3.47, "onset_above_band_gap_eV": 0.38, "onset_of_direct_absorption_at_10_per_μm_eV": 3.86, "direct_absorption_at_589_nm_per_μm": 0, "efficiency_of_an_ideal_solar_cell_0.5_μm_thick_by_direct_absorption_percent": 1.2}, "structure": {"cell": {"a": 8.418, "c": 22.893}, "sites": [["Rb", "3a", 0, 0, 0], ["Rb", "9e", 0.5, 0, 0], ["Pr", "9d", 0.5, 0, 0.5], ["Bi", "3b", 0, 0, 0.5], ["S", "6c", 0, 0, 0.234], ["S", "18h", 0.1655, 0.8345, 0.5672]], "relaxed_in": "r²SCAN+rVV10", "starting_structure": "a calculated one from the Alexandria database"}, "ground_state": {"method": "r²SCAN+rVV10", "program": "Our DFT code, and our DFT code for spin–orbit coupling", "energy_above_hull_meV_per_atom": 0, "magnetic_order_without_4f_moments": "none"}, "notes_on_the_results": {"notes": ["Every transition is moved up by 0.62 eV, which makes the least direct gap 3.39 eV, as in HSE06. The band gap in HSE06 is 3.09 eV, and without phonons nothing is absorbed between the two. The calculated cell is nearly 4 copies of a smaller one, whose bands it folds together, so the least direct gap here may be an indirect gap of that smaller cell.", "The transition across r²SCAN+rVV10's least direct gap, at Γ in this cell's folded zone, is weak: its Kane energy 2|p|²/m is 0.53 eV, as a mean over polarisations (0.75 across c and 0.07 along c). Several states lie at each end, and the Kane energy is summed over those at one end. The first transition at that point whose mean Kane energy is 1 eV or more lies 0.37 eV higher.", "Some polarisation reaches 1 per μm at 3.43 eV, and at 3.73 eV all of them do, a spread of 0.30 eV. By axis, it is first reached at 3.43 eV across c and 3.73 eV along c.", "Up to 10 eV, the mean ε₂, smoothed by 0.1 eV, has peaks of 7.2 at 4.2 eV, 8.1 at 4.9 eV and 7.3 at 6.9 eV.", "The mean indices, the absorption, its onsets and the efficiency are from n and k averaged over the three principal polarisations, whose permittivities are the eigenvalues of the complex tensor. The electronic permittivity is the mean of those eigenvalues in the static limit, and so needn't be the mean index squared.", "Sunlight (AM1.5G) offers 1.4 mA/cm² above the band gap of 3.09 eV, of which a film 500 nm thick on a mirror, with no reflection at its front, absorbs 0.5 by direct transitions. With only the radiative loss of a perfect absorber with that gap, a film's efficiency would be 1.2%.", "Spin–orbit coupling, which is left out, narrows the band gap by an estimated 0.11 eV, and may move the onsets by as much. That estimate is from r²SCAN's gaps with and without the coupling, in our DFT code.", "The remaining notes are on the crystal's structure and ground state.", "The earlier builds can't add it with PAW files that hold 4f electrons in the core. The two runs' gaps are 2.52 eV with the coupling and 2.63 eV without it, and the gap that is given adds that change to the ground state's own."]}, "run_times": {"this_property": ["Our DFT code, HSE06 single point with band energies (16 atoms, 25 k-points, bands at 4 k-points): 2.5 min on 16 vCPUs (Intel Xeon).", "Our DFT code, r²SCAN+rVV10 single point with independent-particle optics (16 atoms, 50 k-points, 164 bands, k·p interpolation between the k-points): 2.7 min on 4 vCPUs (Intel Xeon).", "Our DFT code, r²SCAN+rVV10 single point with independent-particle optics (16 atoms, 50 k-points, 1 k-point for the optics, 50 empty bands): 90 s on 4 vCPUs (Intel Xeon).", "Together these used 58 vCPU-minutes."]}}